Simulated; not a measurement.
{"formula": "Cu3Co3S8", "space_group": "R-3m", "property": "magnetic ground state among collinear orders", "method": {"name": "r²SCAN", "program": "dft", "known_error": "On metals of V to Ni other than oxides and halides in our tests, it told rightly whether a magnet has a net moment or is an antiferromagnet in 82 of 96, made strong magnets' net moments 14% too large on average, and gave moments to 13 of 22 that have no magnetic order. Its competing phases and elements may have used any of our builds. Put on one zero, their energies agreed within 0.13 meV per atom in nine of ten, but about one magnetic run in fifty ended in another state."}, "structure": {"cell": {"a": 6.663, "c": 16.763}, "sites": [["Cu", "3a", 0, 0, 0], ["Cu", "6c", 0, 0, 0.3736], ["Co", "9d", 0.5, 0, 0.5], ["S", "6c", 0, 0, 0.2378], ["S", "18h", 0.1533, 0.8467, 0.0911]], "relaxed_in": "r²SCAN", "starting_structure": "a calculated one from the Alexandria database"}, "values": {"magnetic_order": "none", "kind_of_order_is_decided_in_this_method": true, "net_moment_μB_per_formula_unit": 0.0}, "ground_state": {"method": "r²SCAN", "program": "dft", "energy_above_hull_meV_per_atom": 35}, "notes_on_the_results": {"notes": ["No lower state came from starting with parallel or opposed spins."]}}